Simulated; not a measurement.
{"title": "On α-AlF₃(01-12) at its fivefold site, one Al atom takes 2 NMe₃", "sort": "ligand addition", "process": "A model of a step in thermal atomic layer etching. Materials and reagents are varied systematically, so this pair needn't be a known or workable etch.", "surface": "α-AlF₃(01-12) at its fivefold site. The reacting atom is one of the top Al atoms, chosen for its low coordination. It starts with 5 F as neighbours, of which no F is terminal.", "notation": "Each energy is that of its equation's right side less the left, so it's negative where energy is released. What isn't in square brackets is a gas. NMe₃ is trimethylamine.", "series": [{"series": "On fluorides and fluorinated surfaces, a metal atom takes 2 NMe₃", "what_changes": "the surface", "here": "α-AlF₃(01-12) at its fivefold site"}, {"series": "On surfaces of AlF₃, a metal atom takes 2 NMe₃", "what_changes": "the face or the site", "here": "α-AlF₃(01-12) at its fivefold site"}, {"series": "On α-AlF₃(01-12) at its fivefold site, one Al atom takes 2 of a neutral base", "what_changes": "the ligand", "here": "NMe₃"}, {"series": "On α-AlF₃(01-12) at its fivefold site, one Al atom takes one NMe₃ after another", "what_changes": "their number", "here": 2}], "method": {"slab": "The slab was cut from the crystal, at r²SCAN+rVV10's lattice, as a stoichiometric and nonpolar one whose ending the learned potential PET-MAD chose. Both its sides were relaxed in r²SCAN+rVV10 before its lowest atoms were held. For this record DFT relaxed all but the 56 held atoms of the slab's 192 (Al₄₈F₁₄₄), in a periodic cell of 13.87 by 13.87 Å at 88° (1.92 nm²) that is 30 Å high.", "dft": "Plane-wave PAW DFT in our DFT code, with a cutoff of 570 eV (around which the plane waves fade out), the Γ point alone, Gaussian smearing of 0.02 eV and a dipole correction. Each gas is one molecule in a box, at the same cutoff. Structures were converged on r²SCAN+rVV10's own forces, to 0.03 eV/Å unless a doubt says otherwise, by our optimiser, in which a learned potential only chooses the next point. Each energy is then a single point with a search for lower electronic states, magnetic ones included. The values in HSE06-D3(BJ), rev-vdW-DF2, RPBE and ωB97M-V are such single points on r²SCAN+rVV10's structures, and not those methods' own minima or saddles. RPBE has no dispersion term, so can put a state that dispersion binds, as it does a large adsorbed molecule, far too high.", "search": "Each changed surface was searched with the potential PET-MAD-S 1.6, learned from r²SCAN without spin, with D3(BJ) added, in 144 to 672 relaxations from random starts, short hot dynamics, ligands placed anew and hops of anions. Only forms in which every ligand is whole and bonded to the reacting atom, and no other metal atom has moved by over 1.6 Å, were counted. Those counts include a deeper search, from new starts and with more moves of anions, for the surface with 2 NMe₃ on its Al atom and the surface without its Al atom and 3 F. The vacancy was also searched without the limit on moves. More starts were then made from these states' forms and their relatives' (with other ligands, or more or fewer, on this slab or a like one), and most were first relaxed and ranked with a second learned potential. Such a start led DFT to the given form of [the surface without its Al atom and 3 F, with its other metal atoms free to change sites]. This record's counts and times leave out that ranking, and the starts that weren't kept. Molecules' shapes and spins were searched with the learned potential OrbMol-v2. DFT relaxed the lowest one or few of each, and its own lowest is given. A lower form may exist.", "crystal": "The bulk crystal is AlF₃ in the space group R-3c, relaxed in r²SCAN+rVV10, with a 5×5×5 mesh of k-points."}, "known_errors": ["This sort of step hasn't been checked against measurements on surfaces.", "A search with twice the effort and another seed led DFT to a form of one of the changed surfaces over 0.1 eV lower in 11 of 46 repeated cases (by up to 1.33 eV). Those repeats were made without any deeper search. On halides, slabs with 1.5 to 2.1 times the atoms changed 12 cases' energies by 0.076 eV on average (2.1% of their mean size), and by at most 0.22. VASP, on the same structures and where it found the same total moments, changed 26 cases' energies by 0.035 eV on average (1.3% of their mean size), and by at most 0.18. A finer k-mesh changed 24 cases' energies by 0.007 eV on average (0.2% of their mean size), and by at most 0.08.", "With two or more ligands on the atom, one search alone can miss a far lower form. ", "Molecules and crystals passed our check of the changes between like cases, against measured or tabulated enthalpies, which include the vibrations that these energies lack. r²SCAN+rVV10's mean errors, with their shares of the enthalpies' mean size, were 0.17 eV (5%) for 19 sublimations of halides, 0.10 eV (9%) for 13 gaseous dimers and adducts, 0.31 eV (33%) for 9 gas reactions that each exchange two to four F for Cl (half of it from InF₃ alone) and 0.33 eV (35%) for 4 reactions that form gaseous acetylacetonates. In the first two groups its values mostly lie above the enthalpies. On r²SCAN+rVV10's structures the four shares were 4, 8, 50 and 52% in HSE06-D3(BJ); 11, 10, 39 and 46% in rev-vdW-DF2; 43, 42, 41 and 53% in RPBE; 4, 5, 35 and 24% in ωB97M-V.", "Energies are electronic ones, extrapolated to no smearing, with no zero-point, thermal or entropy terms and no spin–orbit coupling. They hold for this slab and coverage, and the slab's size wasn't varied for this case.", "These are differences between minima. No barrier was calculated, nor any decomposition of the ligands, and each gas is the one written molecule, though some would condense or form larger ones."], "values": [{"quantity": "energy to take up the last ligand", "definition": "[the surface with 1 NMe₃ on its Al atom] + NMe₃ → [the surface with 2 NMe₃ on its Al atom]", "eV": {"r²SCAN+rVV10": 1.33, "HSE06-D3(BJ)": 1.22, "rev-vdW-DF2": 0.97, "RPBE": 0.77, "ωB97M-V": 1.24}, "agreement": "The 4 methods with dispersion agree on the sign, and span 0.36 eV, or 27% of r²SCAN+rVV10's value. RPBE, without dispersion, has the same sign as r²SCAN+rVV10."}, {"quantity": "energy for the atom to leave with its ligands", "definition": "[the surface with 2 NMe₃ on its Al atom] → [the surface without its Al atom and 3 F] + AlF₃(NMe₃)₂", "eV": {"r²SCAN+rVV10": 3.05, "HSE06-D3(BJ)": 2.79, "rev-vdW-DF2": 2.58, "RPBE": 0.95, "ωB97M-V": 3.01}, "agreement": "The 4 methods with dispersion agree on the sign, and span 0.47 eV, or 15% of r²SCAN+rVV10's value. RPBE, without dispersion, has the same sign as r²SCAN+rVV10."}, {"quantity": "energy for the atom to leave as its plain halide", "definition": "[the starting surface] → [the surface without its Al atom and 3 F] + AlF₃", "eV": {"r²SCAN+rVV10": 5.7, "HSE06-D3(BJ)": 5.23, "rev-vdW-DF2": 4.76, "RPBE": 3.24, "ωB97M-V": 5.46}, "agreement": "The 4 methods with dispersion agree on the sign, and span 0.94 eV, or 16% of r²SCAN+rVV10's value. RPBE, without dispersion, has the same sign as r²SCAN+rVV10."}, {"quantity": "energy of the whole removal from this site", "definition": "[the starting surface] + 2 NMe₃ → [the surface without its Al atom and 3 F] + AlF₃(NMe₃)₂", "eV": {"r²SCAN+rVV10": 2.48, "HSE06-D3(BJ)": 2.3, "rev-vdW-DF2": 1.95, "RPBE": 1.35, "ωB97M-V": 2.35}, "agreement": "The 4 methods with dispersion agree on the sign, and span 0.53 eV, or 21% of r²SCAN+rVV10's value. RPBE, without dispersion, has the same sign as r²SCAN+rVV10."}, {"quantity": "energy of the vacancy's healing", "definition": "[the surface without its Al atom and 3 F] → [the surface without its Al atom and 3 F, with its other metal atoms free to change sites]", "eV": {"r²SCAN+rVV10": -0.71, "HSE06-D3(BJ)": -0.54, "rev-vdW-DF2": -0.72, "RPBE": -0.78, "ωB97M-V": -0.74}, "agreement": "The 4 methods with dispersion agree on the sign, and span 0.20 eV, or 28% of r²SCAN+rVV10's value. RPBE, without dispersion, has the same sign as r²SCAN+rVV10."}, {"quantity": "energy of the whole removal from the bulk crystal", "definition": "[one Al atom's share of the bulk crystal] + 2 NMe₃ → AlF₃(NMe₃)₂", "eV": {"r²SCAN+rVV10": 0.21, "HSE06-D3(BJ)": 0.2, "rev-vdW-DF2": 0.02, "RPBE": -0.07, "ωB97M-V": 0.14}, "agreement": "The 4 methods with dispersion agree on the sign, and span 0.19 eV, or 90% of r²SCAN+rVV10's value. RPBE, without dispersion, has the opposite sign to r²SCAN+rVV10."}], "notes": ["In the search for the surface with 2 NMe₃ on its Al atom, the learned potential met a form 3.25 eV below its own lowest, in which a ligand was no longer bonded to the reacting atom, and which DFT didn't calculate. That form was passed over, so the state may be metastable.", "With 2 NMe₃, the Al atom has moved 4.8 Å from its site, and is already partly removed.", "In r²SCAN+rVV10 the last NMe₃'s uptake costs energy. Only forms that hold it on this Al atom were counted, so that state may be a forced one, whose energy includes the cost of opening the site, or a lower form was missed. The bonds that tie the atom to the surface fall from 5 to 2.", "The energies of leaving and removal are to the vacancy at the atom's own site. Adding the energy of healing gives them once its neighbours have moved."], "states": {"about": "All of these are r²SCAN+rVV10's, unless a key names another method. An atom's number is its place in the cell, and a bonded neighbour is any atom within about 1.3 times the sum of the covalent radii. A slab's gap and edges are those of the whole thin slab at its k-points, surface states and underside included, so they aren't the material's own. Where a molecule has no bound empty level, its LUMO is a state of its box. The dipole is the whole cell's, and is positive where its positive end is on top. Numbers differ from state to state. Positions are those of the reacting atom, its ligands and their bonded neighbours, or of the atoms around a vacancy, with the vacuum along +z.", "each": [{"state": "the starting surface", "formula": "Al₄₈F₁₄₄", "bonded_neighbours_Å": {"Al16": "F102 1.73, F103 1.75, F101 1.76, F100 1.76, F104 1.76"}, "bonds_that_tie_it_to_the_surface_Å": {"Al16": [1.73, 1.75, 1.76, 1.76, 1.76]}, "bader_charges_e": {"Al16": 2.66}, "gap_eV": {"r²SCAN+rVV10": 6.76, "HSE06-D3(BJ)": 8.2}, "band_edges_from_the_vacuum_eV": {"r²SCAN+rVV10": {"highest_filled": -10.18, "lowest_empty": -3.42}, "HSE06-D3(BJ)": {"highest_filled": -11.37, "lowest_empty": -3.17}}, "dipole_e_Å": 0.0, "positions_Å": "Al16 10.92 3.88 14.53; F100 12.66 4.09 14.42; F101 10.80 5.52 15.13; F102 10.51 4.20 12.88; F103 9.29 3.56 15.10; F104 11.20 2.14 14.41"}, {"state": "the surface with 1 NMe₃ on its Al atom", "formula": "Al₄₈C₃H₉NF₁₄₄", "other_starts_relaxed_by_dft_lie_higher_by_eV": [0.0], "bonded_neighbours_Å": {"Al16": "F103 1.78, F101 1.79, F100 1.80, F104 1.80, F102 1.90, N193 2.09"}, "bonds_that_tie_it_to_the_surface_Å": {"Al16": [1.78, 1.79, 1.8, 1.8, 1.9]}, "ligands'_bonds_to_metal_atoms_Å": ["NMe₃: N193–Al16 2.09"], "rise_from_its_starting_place_Å": 0.4, "bader_charges_e": {"Al16": 2.64, "N193": -1.2, "sum over the ligands": 0.08}, "gap_eV": {"r²SCAN+rVV10": 6.04, "HSE06-D3(BJ)": 7.04}, "dipole_e_Å": 0.83}, {"state": "the surface with 2 NMe₃ on its Al atom", "formula": "Al₄₈C₆H₁₈N₂F₁₄₄", "other_starts_relaxed_by_dft_lie_higher_by_eV": [0.05, 0.07, 0.29, 0.29, 0.36, 0.49], "bonded_neighbours_Å": {"Al16": "F101 1.67, F180 1.79, F178 1.82, N193 2.07, N206 2.08"}, "bonds_that_tie_it_to_the_surface_Å": {"Al16": [1.79, 1.82]}, "ligands'_bonds_to_metal_atoms_Å": ["NMe₃: N193–Al16 2.07", "NMe₃: N206–Al16 2.08"], "rise_from_its_starting_place_Å": 3.19, "bader_charges_e": {"Al16": 2.59, "N193": -1.21, "N206": -1.19, "sum over the ligands": 0.16}, "gap_eV": {"r²SCAN+rVV10": 6.4, "HSE06-D3(BJ)": 7.38}, "band_edges_from_the_vacuum_eV": {"r²SCAN+rVV10": {"highest_filled": -7.7, "lowest_empty": -1.3}, "HSE06-D3(BJ)": {"highest_filled": -8.46, "lowest_empty": -1.08}}, "dipole_e_Å": 2.57, "positions_Å": "Al16 9.05 0.86 17.72; F101 9.60 -0.42 18.64; F178 10.37 0.71 16.47; F180 7.95 0.45 16.37; N193 10.07 2.53 18.40; C194 10.89 2.00 19.53; C195 9.29 3.70 18.89; C196 11.04 3.09 17.40; H197 10.24 1.65 20.33; H198 11.53 2.81 19.90; H199 11.50 1.17 19.19; H200 9.99 4.43 19.29; H201 8.74 4.13 18.07; H202 8.62 3.40 19.69; H203 11.79 2.35 17.15; H204 10.52 3.41 16.50; H205 11.53 3.96 17.85; N206 7.27 0.94 18.80; C207 6.32 2.01 18.39; C208 6.58 -0.37 18.56; C209 7.50 1.00 20.27; H210 6.11 1.94 17.33; H211 6.74 3.00 18.60; H212 5.38 1.90 18.93; H213 6.20 -0.41 17.55; H214 5.74 -0.44 19.26; H215 7.28 -1.18 18.73; H216 8.16 0.19 20.55; H217 6.55 0.90 20.79; H218 7.95 1.95 20.56"}, {"state": "NMe₃", "formula": "C₃H₉N", "bader_charges_e": {"N1": -1.03}}, {"state": "the surface without its Al atom and 3 F", "formula": "Al₄₇F₁₄₁", "other_starts_relaxed_by_dft_lie_higher_by_eV": [0.11, 0.18, 0.31], "bonded_neighbours_Å": {"F100": "Al14 1.70", "F101": "Al17 1.64", "Al35": "F176 1.64, F146 1.74, F91 1.78, F103 1.85, F141 1.87", "Al15": "F174 1.64, F98 1.77, F97 1.80, F99 1.82, F137 1.84", "Al17": "F101 1.64, F60 1.76, F114 1.81, F64 1.83, F102 1.83", "Al44": "F179 1.64, F171 1.72, F166 1.77, F167 1.85, F172 1.88", "F99": "Al43 1.78, Al15 1.82", "Al43": "F170 1.73, F168 1.75, F172 1.76, F169 1.77, F99 1.78"}, "gap_eV": {"r²SCAN+rVV10": 6.02, "HSE06-D3(BJ)": 7.42}, "dipole_e_Å": 0.46, "positions_Å": "Al15 11.12 7.30 14.75; Al17 10.87 0.34 14.80; Al35 7.53 3.87 14.70; Al43 14.56 7.33 14.50; Al44 14.53 3.80 14.86; F99 12.89 7.02 15.03; F100 10.51 4.28 12.85; F101 11.01 1.89 15.33"}, {"state": "AlF₃(NMe₃)₂", "formula": "AlC₆H₁₈N₂F₃", "bonded_neighbours_Å": {"Al1": "F2 1.69, F4 1.69, F3 1.69, N5 2.09, N18 2.09"}, "bader_charges_e": {"Al1": 2.6, "F2": -0.89, "F3": -0.89, "F4": -0.89, "N5": -1.15, "N18": -1.15}, "homo_lumo_gap_eV": {"r²SCAN+rVV10": 6.76, "HSE06-D3(BJ)": 7.27}, "positions_Å": "Al1 9.55 9.58 9.54; F2 10.84 8.48 9.44; F3 8.38 9.39 10.75; F4 9.43 10.85 8.44; N5 10.67 10.79 10.82; C6 11.03 10.03 12.03; C7 9.88 11.97 11.20; C8 11.90 11.22 10.12; H9 10.12 9.71 12.53; H10 11.63 10.65 12.71; H11 11.61 9.15 11.73; H12 9.61 12.52 10.30; H13 8.97 11.64 11.70; H14 10.46 12.62 11.87; H15 12.50 11.86 10.78; H16 11.62 11.77 9.23; H17 12.47 10.34 9.84; N18 8.42 8.36 8.27; C19 8.26 7.03 8.88; C20 9.12 8.23 6.98; C21 7.10 8.97 8.06; H22 7.67 6.38 8.23; H23 9.24 6.59 9.05; H24 7.75 7.14 9.84; H25 8.54 7.59 6.30; H26 9.24 9.22 6.54; H27 10.10 7.79 7.15; H28 6.49 8.35 7.39; H29 7.23 9.96 7.61; H30 6.60 9.08 9.02"}, {"state": "AlF₃", "formula": "AlF₃", "bonded_neighbours_Å": {"Al1": "F4 1.63, F3 1.63, F2 1.63"}, "bader_charges_e": {"Al1": 2.6, "F4": -0.87}}, {"state": "the surface without its Al atom and 3 F, with its other metal atoms free to change sites", "formula": "Al₄₇F₁₄₁", "other_starts_relaxed_by_dft_lie_higher_by_eV": [0.34, 0.46, 0.76, 0.89], "bonded_neighbours_Å": {"Al44": "F101 1.77, F100 1.78, F99 1.81, F91 1.90, F102 1.93, F142 1.97", "F102": "Al17 1.89, Al44 1.93", "F99": "Al44 1.81, Al15 1.90", "F100": "Al44 1.78, Al14 1.80", "F101": "Al44 1.77, Al35 1.84", "Al35": "F177 1.63, F175 1.81, F104 1.82, F178 1.83, F101 1.84", "Al16": "F136 1.76, F149 1.78, F105 1.80, F178 1.82, F104 1.82, F103 1.83", "Al33": "F171 1.63, F148 1.77, F147 1.80, F172 1.81, F166 1.89"}, "gap_eV": {"r²SCAN+rVV10": 6.68, "HSE06-D3(BJ)": 8.1}, "dipole_e_Å": 0.27}]}, "run_times": ["r²SCAN+rVV10 relaxation in our DFT code, with the learned potential PET-MAD choosing the steps, 19 runs (188 to 218 atoms): 57 to 375 s each on 16 vCPUs (AMD EPYC, AMD EPYC 9755, Intel Xeon, Intel Xeon 6975P-C).", "r²SCAN+rVV10 single point in our DFT code, with a search for lower electronic states, 19 runs (188 to 218 atoms): 75 to 390 s each on 16 vCPUs (AMD EPYC, AMD EPYC 9755, Intel Xeon, Intel Xeon 6975P-C).", "search for low forms with the learned potential PET-MAD and D3(BJ), 5 runs (188 to 218 atoms): 3,290 to 11,004 s each on 16 vCPUs (AMD EPYC).", "search for low forms with the learned potential PET-MAD and D3(BJ), 3 runs (188 to 192 atoms): 2,976 to 3,801 s each on 32 vCPUs (AMD EPYC).", "rev-vdW-DF2 single point in our DFT code, with a search for lower electronic states, 5 runs (188 to 218 atoms): 57 to 162 s each on 16 vCPUs (AMD EPYC, AMD EPYC 9755).", "RPBE single point in our DFT code, with a search for lower electronic states, 5 runs (188 to 218 atoms): 40 to 109 s each on 16 vCPUs (AMD EPYC, AMD EPYC 9755).", "HSE06-D3(BJ) single point in our DFT code, with a search for lower electronic states, 3 runs (188 to 205 atoms): 16 to 26 s each on one H200.", "ωB97M-V single point in our DFT code, with a search for lower electronic states, 3 runs (188 to 205 atoms): 45 to 52 s each on one H200.", "HSE06-D3(BJ) single point in our DFT code, with a search for lower electronic states (218 atoms): 1,627 s on 16 vCPUs (Intel Xeon).", "a run of our DFT code that needed more memory (218 atoms): 736 s on 16 vCPUs (AMD EPYC).", "ωB97M-V single point in our DFT code, with a search for lower electronic states (218 atoms): 3,130 s on 32 vCPUs (Intel Xeon).", "search for a molecule's low forms with the learned potential OrbMol-v2, 3 runs (4 to 30 atoms): 15 to 130 s each on 8 vCPUs (AMD EPYC).", "r²SCAN+rVV10 relaxation of a molecule in our DFT code, with the learned potential OrbMol-v2 choosing the steps, 3 runs (4 to 30 atoms): 13 to 36 s each on 16 vCPUs (AMD EPYC).", "r²SCAN+rVV10 single point of a molecule in our DFT code, with a search for lower electronic states, 2 runs (4 to 13 atoms): 29 to 40 s each on 8 vCPUs (AMD EPYC).", "rev-vdW-DF2 single point of a molecule in our DFT code, with a search for lower electronic states, 2 runs (4 to 13 atoms): 18 to 22 s each on 8 vCPUs (AMD EPYC).", "RPBE single point of a molecule in our DFT code, with a search for lower electronic states, 2 runs (4 to 13 atoms): 10 to 11 s each on 8 vCPUs (AMD EPYC).", "HSE06-D3(BJ) single point of a molecule in our DFT code, with a search for lower electronic states, 2 runs (4 to 13 atoms): 20 to 30 s each on 8 vCPUs (AMD EPYC).", "ωB97M-V single point of a molecule in our DFT code, with a search for lower electronic states, 2 runs (4 to 13 atoms): 63 to 89 s each on 8 vCPUs (AMD EPYC).", "r²SCAN+rVV10 single point of a molecule in our DFT code, with a search for lower electronic states (30 atoms): 48 s on 16 vCPUs (AMD EPYC).", "rev-vdW-DF2 single point of a molecule in our DFT code, with a search for lower electronic states (30 atoms): 25 s on 16 vCPUs (AMD EPYC).", "RPBE single point of a molecule in our DFT code, with a search for lower electronic states (30 atoms): 13 s on 16 vCPUs (AMD EPYC).", "HSE06-D3(BJ) single point of a molecule in our DFT code, with a search for lower electronic states (30 atoms): 22 s on one H200.", "ωB97M-V single point of a molecule in our DFT code, with a search for lower electronic states (30 atoms): 22 s on one H200.", "HSE06-D3(BJ) single point in our DFT code, with a search for lower electronic states (188 atoms): 29 s on one H100.", "ωB97M-V single point in our DFT code, with a search for lower electronic states (188 atoms): 46 s on one H100.", "r²SCAN+rVV10 single point of the bulk crystal in our DFT code, with a search for lower electronic states (8 atoms): 4 s on 16 vCPUs (AMD EPYC).", "rev-vdW-DF2 single point of the bulk crystal in our DFT code, with a search for lower electronic states (8 atoms): 4 s on 16 vCPUs (AMD EPYC).", "RPBE single point of the bulk crystal in our DFT code, with a search for lower electronic states (8 atoms): 3 s on 16 vCPUs (AMD EPYC).", "HSE06-D3(BJ) single point of the bulk crystal in our DFT code, with a search for lower electronic states (8 atoms): 42 s on 16 vCPUs (AMD EPYC).", "ωB97M-V single point of the bulk crystal in our DFT code, with a search for lower electronic states (8 atoms): 23 s on one H200."]}